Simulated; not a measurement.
{"reaction": "[Cr(H₂O)₆]³⁺ + NH₃ ⇌ [Cr(NH₃)(H₂O)₅]³⁺ + H₂O", "what": "Binding of NH₃, to give Cr(III) with 1 × ammonia, at a net charge of +3", "ligand": {"name": "ammonia", "as_a_neutral_molecule": "NH₃", "SMILES_without_its_movable_protons,_and_with_its_donors_numbered": "[NH3:1]"}, "about": "An equilibrium in water at 25 °C and infinite dilution, of the sort that decides what wet etches, cleans and polishes dissolve and keep in solution. A complex here has one central atom, and is given in its lowest form found, with whatever number of bound waters that has. Ions and ligands are crossed to fill series, so many of these species would really precipitate, polymerise or react further, or form too slowly to be seen, and none of that is considered.", "series": ["Binding of NH₃, to give M(III) with 1 × ammonia, at a net charge of +3", "Binding of L, with a charge of 0, to give Cr(III) with 1 × L, at a net charge of +3", "Binding of NH₃, to give Cr(III) with n × ammonia, at a net charge of +3"], "method": {"solvent": "There are two models of the water, both inside a continuum. The fuller one gives each solute 12 explicit outer waters, beyond any that are bound to its centre. The other has no outer waters. The continuum has no hydrogen bonds, and hydrates small or highly charged ions too weakly, so without outer waters a reaction that neutralises charge is often too favourable by many powers of ten.", "structures": "The learned potential OrbMol-v2, with a cheap continuum and corrections from DFT, searched the number of bound waters, the donors, the protons' places, the shape and the conformation. The lowest forms were then relaxed in B3LYP-D4 by PySCF, in C-PCM water with SMD's radii, with def2-SVP on H to F, def2-TZVP on heavier atoms (less the main groups' f functions), and diffuse functions on N, chalcogens and halogens. They were ranked by their free energy in ωB97M-V, the main method, less 8 kJ/mol for each bound water, which is our estimate of its gain from outer waters. The lowest was given outer waters, as were any close second and any likely form with one or two more bound waters, which may last only among outer ones. The lowest of those was then taken, by that method and the potential's vibrations, or by DFT's own where those were in doubt. It's used in every method. The model with no outer waters uses the form from which that cluster was begun, which needn't be its own lowest. Except under its clusters, a species is described below as it is with no outer waters.", "outer_waters": "The learned potential searched about 250 arrangements of the outer waters on that form, and B3LYP-D4 relaxed the whole of the likeliest cluster in which the solute keeps its protons and ligands. Its vibrations are from one-sided differences of DFT's forces, less the potential's estimate of their anharmonic error. A solute X has the chemical potential of X(H₂O)₁₂, less that of (H₂O)₁₂ at a twelfth of the liquid's concentration. One minimum so stands for the liquid's many arrangements. Bound waters may come off as it relaxes, which leaves more than 12 outer ones, and those further ones are subtracted at water's own chemical potential. The solute's conformation isn't searched again among the waters, so it may keep an inner hydrogen bond that they would really open. A free ligand, or an ion with only water's ligands, usually has the mean of two or three independent searches. Any CCSD(T) value with outer waters is ωB97M-V's, plus what CCSD(T) changes in the reaction without them, in which each proton is for this counted as H₃O⁺ less H₂O. There is none if a species has another form among the waters.", "free_energies": "All methods share the terms for nuclear motion: a rigid rotor with B3LYP-D4's unscaled harmonic vibrations, from differences of its forces, with Grimme's free-rotor entropy for modes under about 100 cm⁻¹. Small imaginary wavenumbers, which waters' nearly free turns often give, count as real. The terms include the spin's multiplicity and the symmetry number, which for a complex and its clusters is that of its donors on the nearest ideal polyhedron, halved if it's chiral and its ligand isn't. A linear complex has the whole molecule's, if that is larger. Other forms, conformers and orbital degeneracy aren't counted. Solutes are at 1 mol/L, and water is the pure liquid.", "energies": "Final energies are single points by PySCF, in the def2-TZVPD basis with density fitting, in SMD's continuum of water at 25 °C, with SMD18's radii for Br and I and at least 2 Å for each metal. Elements past Kr have def2's scalar-relativistic core potentials, and there is no other relativity, no spin–orbit coupling and no counterpoise correction. The second continuum is C-PCM, with 1.2 times the van der Waals radii (1.32 Å for H, and at least 2.4 Å for metals) and no surface tensions. The values in a vacuum are on the same structures. There most ions with two or more negative charges don't bind their last electrons, which only the basis holds in. Open shells are unrestricted. Several fillings of the centre's open shell were tried where its levels lie close.", "water": "With outer waters, a water molecule's chemical potential is the step from (H₂O)₁₂ to (H₂O)₁₃, by the means of about 16 searches of each. Without them, it's that of one molecule in the continuum, at 55.34 mol/L.", "properties": "Charges, spins and Wiberg's bond orders are of ωB97M-V's orbitals in SMD, in intrinsic atomic orbitals that are built on the free atoms' Hartree–Fock orbitals. The frontier levels are that calculation's too, where the lowest empty one is often a diffuse state, and the dipole is about the centre of mass.", "tests": "Of 464 species that were searched again with twice the starts, 13 came out over 14 kJ/mol lower with outer waters, which is 2.5 powers of ten in a constant, and 13 as much higher. The largest fall was 25 kJ/mol. Of 925 searches of outer waters on ions that had several, 1 ended over 25 kJ/mol above their middle one, or the lower of two. Such a stray is left out, but wouldn't be noticed in a complex with a ligand, which nearly always has only one. In 189 reactions with no outer waters, ωB97M-V/def2-QZVPPD was 2.9 kJ/mol from the main method on average (4.2% of their free energies' mean size). In 189 reactions with no outer waters, ωB97M-V by Psi4 was 0.9 kJ/mol from the main method on average (1.3% of their free energies' mean size).", "runs": "The runs below include those on rival forms, whose warnings needn't apply to the forms that are used."}, "results": [{"model": "with 12 outer waters", "equation": "[Cr(H₂O)₆]³⁺ + NH₃ ⇌ [Cr(NH₃)(H₂O)₅]³⁺ + H₂O", "known_error": "Against 553 binding constants that were measured, or follow from measured constants, ωB97M-V's values with 12 outer waters were 2.5 powers of ten off on average (50% of their mean size), with a mean error of +1.8. The other methods' average misses were: PBE0-D3(BJ) 3.3, r²SCAN-D4 2.9, CCSD(T) 2.5 (on 131). Between like-charged cases that differ only in the ion or the ligand, the 2741 changes were off by 67% of their measured mean size, and 92% of the 1754 of a power of ten or more had the right sign. Within one oxidation state, the 2708 changes were off by 67% of their measured mean size, and 92% of the 1736 of a power of ten or more had the right sign. The check of ωB97M-V, whose marks were 2 powers of ten, 50% and 85%, was missed. For the 270 with a ligand that we class, like this one, as binding by one donor, the mean error was +0.3, with a standard deviation of 1.9. For the 16 with this ion, the mean error was +0.8, with a standard deviation of 3.0. For the 23 with this ligand, the mean error was +1.3, with a standard deviation of 1.1. Too few have this case's charges to give an error for those.", "scatter": "Independent searches of one solute's outer waters scatter by about 6 kJ/mol, which here is a standard deviation of about 1.3 in the value.", "log₁₀ K of binding": {"ωB97M-V": 6.4, "PBE0-D3(BJ)": 6.4, "r²SCAN-D4": 5.7}, "agreement": "The 3 methods agree in sign, and span 0.7, or 11% of ωB97M-V's value. They share the structures and the model of the water, whose errors aren't in that spread."}, {"model": "with no outer waters", "equation": "[Cr(H₂O)₆]³⁺ + NH₃ ⇌ [Cr(NH₃)(H₂O)₅]³⁺ + H₂O", "known_error": "Against 553 binding constants that were measured, or follow from measured constants, ωB97M-V's values with no outer waters were 9.3 powers of ten off on average (185% of their mean size), with a mean error of +9.3. The other methods' average misses were: PBE0-D3(BJ) 10.0, r²SCAN-D4 10.1, LC-ωPBE-D3(BJ) 10.4, CCSD(T) 9.1 (on 188). Between like-charged cases that differ only in the ion or the ligand, the 2741 changes were off by 121% of their measured mean size, and 93% of the 1754 of a power of ten or more had the right sign. Within one oxidation state, the 2708 changes were off by 120% of their measured mean size, and 93% of the 1736 of a power of ten or more had the right sign. The check of ωB97M-V, whose marks were 2 powers of ten, 50% and 85%, was missed. For the 270 with a ligand that we class, like this one, as binding by one donor, the mean error was +6.9, with a standard deviation of 5.1. For the 16 with this ion, the mean error was +14.1, with a standard deviation of 9.2. For the 23 with this ligand, the mean error was +3.0, with a standard deviation of 1.5. Too few have this case's charges to give an error for those.", "log₁₀ K of binding": {"ωB97M-V": 7.8, "PBE0-D3(BJ)": 8.9, "r²SCAN-D4": 8.2, "LC-ωPBE-D3(BJ)": 9.1}, "agreement": "The 4 methods agree in sign, and span 1.3, or 17% of ωB97M-V's value. They share the structures and the model of the water, whose errors aren't in that spread.", "in_another_continuum": {"ωB97M-V in C-PCM": 9.4}}], "free_energy's_parts_kJ_per_mol": {"ωB97M-V energy in a vacuum": -73.1, "ωB97M-V SMD solvation": 21.3, "B3LYP-D4 nuclear motion, with spin and symmetry": 7.1, "total with no outer waters": -44.7, "ωB97M-V change to the model with outer waters": 8.2, "total with 12 outer waters": -36.5}, "species": [{"species": "[Cr(H₂O)₆]³⁺", "spin": "quartet", "spins_tried": ["quartet"], "ωB97M-V_⟨S²⟩": 3.763, "coordination_number": 6, "shape": "octahedral", "bonds_to_the_centre": [{"donor": "H₂O", "B3LYP-D4_lengths_Å": [1.988, 1.991, 1.991, 1.993, 1.995, 1.996], "ωB97M-V_bond_orders": [0.37, 0.37, 0.37, 0.37, 0.36, 0.36]}], "ωB97M-V_charges_e": {"Cr": 1.64, "H₂O, on average": 0.23}, "ωB97M-V_spin_on_the_centre": 2.94, "most_positive_proton": {"on": "O", "ωB97M-V_charge_e": 0.457, "B3LYP-D4_bond_length_Å": 0.974}, "ωB97M-V_levels_eV": {"highest filled": -12.449, "lowest empty": -0.584}, "ωB97M-V_dipole_D": 4.31, "ωB97M-V_SMD_solvation_energy_kJ_per_mol": -1988.0, "B3LYP-D4_zero_point_energy_kJ_per_mol": 400.4, "symmetry_number": 24, "searched": {"relaxations by the learned potential": 264, "constitutions ranked by DFT": 5, "forms that DFT began to relax": 3}, "its_clusters_with_outer_waters": [{"hydrogen_bonds_given_to_the_outer_waters": 12, "hydrogen_bonds_taken_from_them": 3, "ωB97M-V_charge_on_them_e": 1.01, "B3LYP-D4_bonds_to_the_centre_Å": {"H₂O": [1.98, 1.987, 1.99, 2.017, 2.017, 2.024]}, "ωB97M-V_chemical_potential_less_that_with_no_outer_waters_kJ_per_mol": -96.3}, {"hydrogen_bonds_given_to_the_outer_waters": 12, "hydrogen_bonds_taken_from_them": 2, "ωB97M-V_charge_on_them_e": 1.02, "B3LYP-D4_bonds_to_the_centre_Å": {"H₂O": [1.986, 1.995, 1.997, 2.0, 2.007, 2.009]}, "ωB97M-V_chemical_potential_less_that_with_no_outer_waters_kJ_per_mol": -104.4}, {"hydrogen_bonds_given_to_the_outer_waters": 12, "hydrogen_bonds_taken_from_them": 2, "ωB97M-V_charge_on_them_e": 1.03, "B3LYP-D4_bonds_to_the_centre_Å": {"H₂O": [1.986, 1.988, 1.999, 2.001, 2.006, 2.012]}, "ωB97M-V_chemical_potential_less_that_with_no_outer_waters_kJ_per_mol": -103.5}]}, {"species": "NH₃", "spin": "singlet", "most_positive_proton": {"on": "N", "ωB97M-V_charge_e": 0.304, "B3LYP-D4_bond_length_Å": 1.023}, "ωB97M-V_most_negative_donor's_charge_e": -0.91, "ωB97M-V_levels_eV": {"highest filled": -10.225, "lowest empty": 1.528}, "ωB97M-V_dipole_D": 2.06, "ωB97M-V_SMD_solvation_energy_kJ_per_mol": -13.8, "B3LYP-D4_zero_point_energy_kJ_per_mol": 88.7, "symmetry_number": 3, "searched": {"relaxations by the learned potential": 88, "constitutions ranked by DFT": 1, "forms that DFT began to relax": 1}, "its_clusters_with_outer_waters": [{"hydrogen_bonds_given_to_the_outer_waters": 0, "hydrogen_bonds_taken_from_them": 1, "ωB97M-V_charge_on_them_e": -0.11, "ωB97M-V_chemical_potential_less_that_with_no_outer_waters_kJ_per_mol": 13.4}, {"hydrogen_bonds_given_to_the_outer_waters": 0, "hydrogen_bonds_taken_from_them": 1, "ωB97M-V_charge_on_them_e": -0.12, "ωB97M-V_chemical_potential_less_that_with_no_outer_waters_kJ_per_mol": 7.4}, {"hydrogen_bonds_given_to_the_outer_waters": 1, "hydrogen_bonds_taken_from_them": 1, "ωB97M-V_charge_on_them_e": -0.1, "ωB97M-V_chemical_potential_less_that_with_no_outer_waters_kJ_per_mol": 12.0}]}, {"species": "[Cr(NH₃)(H₂O)₅]³⁺", "spin": "quartet", "spins_tried": ["quartet"], "ωB97M-V_⟨S²⟩": 3.767, "coordination_number": 6, "shape": "octahedral", "opposite_each_other": ["H₂O and H₂O", "H₂O and H₂O", "H₂O and NH₃"], "bonds_to_the_centre": [{"donor": "NH₃", "B3LYP-D4_lengths_Å": [2.041], "ωB97M-V_bond_orders": [0.45]}, {"donor": "H₂O", "B3LYP-D4_lengths_Å": [2.0, 2.0, 2.0, 2.001, 2.026], "ωB97M-V_bond_orders": [0.36, 0.36, 0.36, 0.36, 0.32]}], "ωB97M-V_charges_e": {"Cr": 1.61, "NH₃": 0.3, "H₂O, on average": 0.22}, "ωB97M-V_spin_on_the_centre": 2.98, "most_positive_proton": {"on": "O", "ωB97M-V_charge_e": 0.457, "B3LYP-D4_bond_length_Å": 0.975}, "ωB97M-V_levels_eV": {"highest filled": -12.332, "lowest empty": -0.441}, "ωB97M-V_dipole_D": 3.14, "ωB97M-V_SMD_solvation_energy_kJ_per_mol": -1949.7, "B3LYP-D4_zero_point_energy_kJ_per_mol": 435.6, "symmetry_number": 4, "searched": {"relaxations by the learned potential": 264, "constitutions ranked by DFT": 5, "forms that DFT began to relax": 4}, "B3LYP-D4_harmonic_wavenumbers_cm⁻¹": "41 76 81 113 136 153 155 168 185 195 199 206 215 220 229 382 390 417 434 438 457 474 484 492 501 511 699 701 724 726 751 758 784 1282 1568 1571 1585 1586 1594 1608 1624 3427 3532 3539 3700 3701 3704 3707 3713 3772 3773 3778 3779 3787", "B3LYP-D4_atoms_Å": "Cr 0.000 0.000 0.000; N -0.851 -0.749 -1.697; H -0.753 -0.100 -2.486; H -1.856 -0.917 -1.574; H -0.425 -1.638 -1.980; O 1.249 -1.559 0.099; O -1.218 1.585 -0.043; O 0.850 0.791 1.660; O -1.354 -0.969 1.109; O 1.313 1.023 -1.110; H 1.134 -2.180 0.841; H 2.203 -1.379 0.022; H -1.127 2.215 -0.780; H -2.172 1.431 0.086; H 1.313 0.193 2.272; H 0.319 1.402 2.202; H -1.232 -0.925 2.075; H -1.581 -1.893 0.899; H 2.005 1.507 -0.624; H 1.751 0.588 -1.864", "its_clusters_with_outer_waters": [{"hydrogen_bonds_given_to_the_outer_waters": 11, "hydrogen_bonds_taken_from_them": 0, "ωB97M-V_charge_on_them_e": 0.88, "B3LYP-D4_bonds_to_the_centre_Å": {"NH₃": [2.066], "H₂O": [1.985, 1.997, 1.998, 2.012, 2.024]}, "ωB97M-V_chemical_potential_less_that_with_no_outer_waters_kJ_per_mol": -91.3}], "the_first_cluster's_B3LYP-D4_atoms_Å": "Cr 0.000 0.000 0.000; N -0.455 -1.143 -1.660; H -1.076 -0.649 -2.308; H -0.928 -2.010 -1.390; H 0.389 -1.405 -2.183; O 0.977 -1.591 0.749; O -1.004 1.542 -0.779; O 0.465 1.088 1.609; O -1.701 -0.640 0.891; O 1.652 0.636 -0.897; H 0.511 -1.969 1.534; H 1.909 -1.390 1.067; H -0.462 2.381 -0.895; H -1.820 1.775 -0.266; H 0.836 0.595 2.398; H -0.202 1.731 1.971; H -1.505 -1.080 1.758; H -2.339 0.100 1.062; H 2.362 1.025 -0.303; H 2.090 -0.018 -1.510; O 0.466 3.712 -1.058; H 1.353 3.436 -1.338; H 0.137 4.333 -1.762; O -0.564 -1.885 2.982; H 0.059 -1.319 3.492; H -0.825 -2.618 3.559; O -0.552 5.416 -2.895; H 0.032 6.157 -3.122; H -0.759 4.998 -3.746; O 0.543 4.689 1.486; H 0.518 4.430 0.530; H 0.482 5.656 1.506; O 3.321 -0.924 1.772; H 3.557 -0.039 1.395; H 4.112 -1.480 1.706; O 2.814 3.412 2.492; H 2.562 3.008 3.351; H 2.015 3.896 2.181; O 1.475 -0.188 3.704; H 1.761 0.574 4.260; H 2.277 -0.519 3.245; O -1.196 2.954 2.588; H -1.219 3.019 3.555; H -0.650 3.717 2.267; O 3.535 1.564 0.710; H 3.262 2.262 1.375; H 4.346 1.887 0.289; O -2.996 1.711 1.008; H -2.528 2.272 1.674; H -3.920 2.000 0.975; O 2.525 -1.245 -2.549; H 3.103 -1.913 -2.148; H 2.978 -0.974 -3.364; O 2.173 2.166 4.958; H 2.912 2.179 5.587; H 1.434 2.579 5.433"}], "run_times": ["a search by a learned potential (OrbMol-v2, with a cheap continuum), with single points by B3LYP-D4 in C-PCM water in PySCF, 4 runs (3 to 23 atoms): 18 to 198 s each on 8 vCPUs (AMD EPYC, Intel Xeon).", "relaxation of the likeliest forms by B3LYP-D4 in C-PCM water, in PySCF, 2 runs (19 to 20 atoms): 302 to 407 s each on 8 vCPUs (AMD EPYC).", "a search by a learned potential (OrbMol-v2, with a cheap continuum), with single points and forces by B3LYP-D4 in C-PCM water in PySCF, 2 runs (19 to 20 atoms): 193 to 285 s each on 8 vCPUs (AMD EPYC).", "relaxation of the likeliest forms by B3LYP-D4 in C-PCM water, in PySCF, 2 runs (3 to 4 atoms): 17 to 23 s each on 4 vCPUs (AMD EPYC).", "vibrations by B3LYP-D4 in C-PCM water, in PySCF, 2 runs (3 to 4 atoms): 5 to 7 s each on 4 vCPUs (AMD EPYC).", "def2-TZVPD single points in PySCF, in four functionals in SMD water, and in ωB97M-V also in C-PCM and a vacuum, 8 runs (3 to 20 atoms): 11 to 579 s each on 4 vCPUs (AMD EPYC).", "vibrations by B3LYP-D4 in C-PCM water, in PySCF, 2 runs (19 to 20 atoms): 349 to 353 s each on 16 vCPUs (AMD EPYC).", "a search of outer waters by a learned potential (OrbMol-v2, with a cheap continuum), 7 runs (40 to 56 atoms): 514 to 1,019 s each on 32 vCPUs (AMD EPYC, Intel Xeon).", "relaxation with outer waters by B3LYP-D4 in C-PCM water, in PySCF, 7 runs (40 to 56 atoms): 252 to 1,707 s each on 16 vCPUs (AMD EPYC, Intel Xeon).", "vibrations with outer waters by B3LYP-D4 in C-PCM water, in PySCF, 15 runs (40 to 56 atoms): 763 to 2,544 s each on 32 vCPUs (AMD EPYC, Intel Xeon).", "def2-TZVPD single points in PySCF, in three functionals in SMD water, 4 runs (55 to 56 atoms): 1,394 to 2,023 s each on 16 vCPUs (AMD EPYC, Intel Xeon).", "def2-TZVPD single points in PySCF, in three functionals in SMD water, 3 runs (40 atoms): 663 to 699 s each on 8 vCPUs (AMD EPYC)."]}